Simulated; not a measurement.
{"formula": "CuSbS2", "space_group": "Pnma", "property": "the optical frequencies, with the atoms that move in each", "method": {"name": "lattice dynamics at Γ, starting from the crystal as relaxed in revPBE", "program": "our DFT code", "run_in": "revPBE", "as_run": ["Our DFT code calculated the vibrations at Γ by perturbation theory in revPBE, for the relaxed crystal."], "in_general": "The harmonic frequencies at the zone centre of the primitive cell are calculated in the ground state's own method and magnetic order, for a metal or an insulator. They leave out the longitudinal shift, anharmonicity and the rest of the zone, so they can't show that a crystal is stable. Against 15 or more crystals' measurements, r²SCAN's and HSE06's highest frequency was typically 2 or 3% off, more if soft. Our DFT code gives the force constants, or VASP the forces on displaced atoms, from which our own scripts take them. The scripts impose the crystal's symmetry and the acoustic sum rule, and find the modes."}, "notes": ["Our DFT code calculated the vibrations at Γ by perturbation theory in revPBE, for the relaxed crystal."], "structure": {"cell": {"a": 6.203, "b": 3.867, "c": 14.71}, "sites": [["Cu", "4c", 0.2566, 0.25, 0.1718], ["Sb", "4c", 0.2618, 0.25, 0.934], ["S", "4c", 0.1303, 0.25, 0.3219], ["S", "4c", 0.3693, 0.25, 0.598]], "relaxed_in": "revPBE", "starting_structure": "a measured one from the Crystallography Open Database"}, "values": {"lowest_optical_vibration_at_Γ_in_cm⁻¹": 31, "highest_vibration_at_Γ_without_the_longitudinal_shift_in_cm⁻¹": 313}, "notes_on_the_results": {"notes": ["Optical vibrations at Γ in cm⁻¹, each with the element that has the largest share of its kinetic energy: 31 (77% Sb), 33 (81% Sb), 40 (87% Sb), 42 (45% Cu), 44 (63% Sb), 47 (66% Sb), 59 (48% Cu), 61 (79% Cu), 62 (76% Cu), 66 (75% Cu), 67 (51% Sb), 72 (44% Sb), 78 (67% Cu), 87 (59% Sb), 96 (73% Sb), 111 (72% Cu), 119 (66% Cu), 122 (73% Cu), 124 (83% Cu), 132 (42% Cu), 133 (59% Cu), 149 (61% S), 159 (93% S), 159 (78% S), 167 (86% S), 181 (72% S), 188 (88% S), 192 (87% S), 211 (82% S), 212 (91% S), 225 (91% S), 225 (82% S), 227 (79% S), 230 (84% S), 231 (81% S), 255 (88% S), 257 (87% S), 277 (86% S), 278 (88% S), 291 (86% S), 293 (89% S), 305 (91% S), 306 (86% S), 307 (91% S), 313 (87% S). In a polar crystal these are the transverse frequencies.", "Each element's frequency in cm⁻¹, if one of its atoms moved in every primitive cell, all in step, with the other atoms held, as a root mean square over sites and directions: Cu 115, Sb 117 and S 225. That leaves out the forces between an atom and its own copies, the nearest 3.9 Å away, so an atom that moved alone could be far faster. The root mean square of all the frequencies at Γ, with the three acoustic ones as zero, is 179 cm⁻¹."]}, "run_times": {"this_calculation": ["Our DFT code, revPBE DFPT Γ-point phonons with their ground state, 2 runs (16 atoms): 4.1 min (80 k-points) and 5.0 min (264 k-points) on 16 vCPUs (AMD EPYC)."]}}